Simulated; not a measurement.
{"formula": "LaFeSn", "space_group": "P4/nmm", "property": "Mössbauer parameters", "of": {"nucleus": "119Sn"}, "method": {"name": "r²SCAN", "program": "dft", "known_error": "In our tests its isomer shifts missed 27 measured ones by 0.12 mm/s on average, and its splittings were typically a quarter off, and too large for tin(II)."}, "notes": ["The parameters are for atoms at rest. Velocities are for the γ ray of 23.87 keV. The splitting has the sign of eQVzz, for the excited level's tabulated quadrupole moment Q of −132 mb (Stone, IAEA, INDC(NDS)-0833, 2021).", "The hyperfine field rests on the calculated magnetic order, leaves out its orbital and dipolar parts, and isn't given as a value. At Sb in Pd₂MnSb it was 15% too large (Phys. Rev. C 13, OSTI 7362589).", "The isomer shift is against CaSnO₃ or SnO₂, from the density at the nucleus by a straight line that is fitted to the measured shifts of 27 sites. How well it ranks similar crystals hasn't been tested.", "Spin–orbit coupling is left out, which can move the gradients at and beside Sn. In our tests it moved some heavy elements' by next to nothing, and Bi's in Bi₂Se₃ by over half.", "The gradients are those of the magnetic state, whose order, uneven filling of the orbitals or slight distortion can give a site a gradient or an asymmetry that the structure's symmetry forbids.", "The remaining notes are on the crystal's structure and ground state.", "r²SCAN puts the magnetic metals Cr, Fe and Co too low in energy beside many of their compounds, so one that has been made can seem unstable, most of all where that element is among its competing phases.", "r²SCAN can give a metal moments that are too large, or that the real one lacks, and can choose the wrong order."], "caution": "The crystal's structure or ground state is in some doubt; see the notes after the results.", "values": {"sites": {"Sn": {"isomer_shift_mm_per_s": 1.72, "quadrupole_splitting_mm_per_s": 0.18, "Vzz_1e21_V_per_m2": -2.12, "asymmetry": 0.29, "Vzz_axis": "at right angles to c", "contact_hyperfine_field_T": null}}}, "structure": {"origin_choice": 2, "cell": {"a": 4.638, "c": 7.113}, "sites": [["La", "2c", 0.25, 0.25, 0.3025], ["Fe", "2a", 0.75, 0.25, 0], ["Sn", "2c", 0.25, 0.25, 0.7928]], "relaxed_in": "r²SCAN", "starting_structure": "a guess, made by putting other elements into a known structure and scaling its cell"}, "ground_state": {"method": "r²SCAN", "program": "dft", "energy_above_hull_meV_per_atom": 232, "magnetic_order": "antiferromagnetic"}, "notes_on_the_results": {"notes": ["At Sn the calculation gives a contact hyperfine field of size 3.1 T.", "By Löwdin's projections, Sn's valence shell holds 1.41 s and 3.34 p electrons, of which the p orbital along the axis of Vzz holds 1.11 electrons, and the two across it 1.12 each on average. These counts move charge from anions to cations, so they compare only between sites with like neighbours, and to about 0.03 electron. In our tests an imbalance of under 0.2 electron followed the gradient poorly. In a few test crystals an s electron was worth about +3.6 mm/s of shift, and a p electron −0.4.", "The remaining notes are on the crystal's structure and ground state.", "In its magnetic order, a distortion strains the crystal by up to 1.6% and shifts atoms by up to 0.06 Å, which is averaged out in the structure that is given."]}, "run_times": {"this_property": ["r²SCAN single point with electric field gradients, 2 runs (12 atoms, spin-polarised): 47 s (294 k-points) and 83 s (600 k-points) on 16 vCPUs (AMD EPYC).", "r²SCAN single point (12 atoms, 288 k-points, spin-polarised): 55 s on 16 vCPUs (AMD EPYC).", "Together these used 49 vCPU-minutes."]}}